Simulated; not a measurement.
{"formula": "GaAl3O6", "space_group": "R-3", "property": "electric field gradients and quadrupole couplings", "method": {"name": "r²SCAN", "program": "dft", "known_error": "In our tests on 74 crystals, 83 quadrupole couplings of various elements lay typically 10% from the measured ones, and within 25% four times in five, though small ones can be far off."}, "notes": ["The gradients are for atoms at rest. Vzz is the tensor's principal value of largest size. A coupling is the size of eQVzz/h, for the isotope's tabulated quadrupole moment Q (Stone, IAEA, INDC(NDS)-0833, 2021). A site's number counts its element's sites in the structure's order.", "The remaining notes are on the crystal's structure and ground state.", "The gap in r²SCAN is typically 20 to 30% too narrow, by our tests."], "caution": "Some of these results are doubtful; see the notes after them.", "structure": {"cell": {"a": 4.816, "c": 26.233}, "sites": [["Ga", "6c", 0, 0, 0.0722], ["Al", "6c", 0, 0, 0.1751], ["Al", "6c", 0, 0, 0.3246], ["Al", "6c", 0, 0, 0.4272], ["O", "18f", 0.0011, 0.3114, 0.1259], ["O", "18f", 0.0115, 0.7051, 0.3746]], "relaxed_in": "r²SCAN", "starting_structure": "an ordered model of a disordered alloy, made by putting other elements into a structure from the Materials Project or the Crystallography Open Database and relaxing it with the learned potential PET-OMat"}, "values": {"sites": {"Ga": {"Vzz_1e21_V_per_m2": 2.5, "asymmetry": 0.0, "isotope": "69Ga", "quadrupole_coupling_size_MHz": 10.3, "highest_NQR_line_MHz": 5.16}, "Al1": {"Vzz_1e21_V_per_m2": 0.66, "asymmetry": 0.0, "Vzz_axis": "along c", "isotope": "27Al", "quadrupole_coupling_size_MHz": 2.33, "highest_NQR_line_MHz": 0.699}, "Al2": {"Vzz_1e21_V_per_m2": 0.42, "asymmetry": 0.0, "Vzz_axis": "along c", "isotope": "27Al", "quadrupole_coupling_size_MHz": 1.49, "highest_NQR_line_MHz": 0.448}, "Al3": {"Vzz_1e21_V_per_m2": 0.65, "asymmetry": 0.0, "Vzz_axis": "along c", "isotope": "27Al", "quadrupole_coupling_size_MHz": 2.3, "highest_NQR_line_MHz": 0.689}, "O1": {"Vzz_1e21_V_per_m2": -4.09, "asymmetry": 0.44, "isotope": "17O", "quadrupole_coupling_size_MHz": 2.53, "highest_NQR_line_MHz": 0.732}, "O2": {"Vzz_1e21_V_per_m2": -4.36, "asymmetry": 0.82, "isotope": "17O", "quadrupole_coupling_size_MHz": 2.7, "highest_NQR_line_MHz": 0.735}}}, "ground_state": {"method": "r²SCAN", "program": "dft", "energy_above_hull_meV_per_atom": 13, "magnetic_order": "none"}, "notes_on_the_results": {"notes": ["By Löwdin's projections, Al1's p orbital along the axis of Vzz holds 0.41 electrons, and the two across it 0.41 each on average; Al2's p orbital along the axis of Vzz holds 0.41 electrons, and the two across it 0.41 each on average; Al3's p orbital along the axis of Vzz holds 0.40 electrons, and the two across it 0.41 each on average. These counts move charge from anions to cations, so they compare only between sites with like neighbours, and to about 0.03 electron. In our tests an imbalance of under 0.2 electron followed the gradient poorly.", "Where the asymmetry is near 1, Vzz's sign and axis say little."]}, "run_times": {"this_property": ["r²SCAN single point with electric field gradients (20 atoms, 256 k-points): 4 s on 16 vCPUs (AMD EPYC).", "r²SCAN single point (20 atoms, 256 k-points): 6 s on 16 vCPUs (AMD EPYC).", "Together these used 2.7 vCPU-minutes."]}}